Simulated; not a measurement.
{"formula": "Ca6Si2NH", "space_group": "P2_1/c", "property": "relaxed structure and formation energy", "method": {"name": "r²SCAN", "program": "dft", "known_error": "On compounds other than oxides and halides in our tests, it missed measured formation enthalpies by 0.06 eV per atom and volumes by 1.6% on average. Its competing phases and elements may have used any of our builds. Put on one zero, their energies agreed within 0.13 meV per atom in nine of ten, but about one magnetic run in fifty ended in another state."}, "notes": ["A learned potential took the relaxation's first steps, and DFT finished it. No distortion of lower symmetry was looked for, except any that an order of spins or orbitals brings, so the crystal may be unstable against one.", "The hull is built from a list of measured and predicted phases of these elements, in the same method. Most of those were relaxed by a learned potential and then loosely by DFT, which in a few left the potential's cell as it was.", "A label such as Ca1 counts that element's sites, in the structure's order.", "The formation energy is relative to fcc Ca, diamond Si, N₂ molecules and H₂ molecules.", "Our list of phases has no other structure of this formula, so none was compared."], "structure": {"cell": {"a": 6.782, "b": 6.798, "c": 11.743, "beta": 125.23}, "sites": [["Ca", "4e", 0.1819, 0.0085, 0.2406], ["Ca", "4e", 0.2373, 0.7263, 0.0305], ["Ca", "4e", 0.3036, 0.208, 0.0307], ["Si", "4e", 0.2552, 0.0268, 0.7499], ["N", "2a", 0, 0, 0], ["H", "2d", 0.5, 0, 0.5]], "relaxed_in": "r²SCAN", "before_relaxation": {"source": "a guess, made by putting other elements into another crystal's structure, and relaxing or resizing it with learned potentials", "space_group": "P2_1/c", "cell": {"a": 6.78, "b": 6.786, "c": 11.733, "beta": 125.22}, "sites": [["Ca", "4e", 0.1856, 0.0081, 0.241], ["Ca", "4e", 0.2335, 0.724, 0.0289], ["Ca", "4e", 0.3042, 0.2053, 0.0291], ["Si", "4e", 0.2536, 0.0272, 0.7504], ["N", "2a", 0, 0, 0], ["H", "2d", 0.5, 0, 0.5]]}}, "values": {"formation_energy_eV_per_atom": -0.731, "energy_above_hull_meV_per_atom": 0, "cohesive_energy_eV_per_atom": 3.63, "band_gap_eV": 1.04, "gap_is_direct": true, "least_direct_gap_eV": 1.04, "density_g_per_cm3": 2.34, "volume_Å3_per_atom": 22.11, "magnetic_order": "none", "dimensions_of_bonding": 3, "is_polar": false, "nearest_neighbours_Å": {"Ca–N": 2.34, "Ca–H": 2.52, "Ca–Si": 3.04}, "neighbours": {"Ca1": "1 N at 2.34 Å, 1 H at 2.52 Å, 4 Si (2 at 3.04 to 3.19 and 2 at 3.67 to 3.76 Å) and 8 Ca at 3.31 to 3.58 Å", "Ca2": "1 N at 2.35 Å, 1 H at 2.53 Å, 3 Si (1 at 3.04, 1 at 3.33 and 1 at 3.34 Å) and 4 Ca at 3.30 to 3.34 Å [1 more Si at 3.94 Å]", "Ca3": "1 N at 2.35 Å, 1 H at 2.53 Å, 3 Si (1 at 3.04, 1 at 3.31 and 1 at 3.35 Å) and 4 Ca at 3.30 to 3.34 Å [1 more Si at 3.94 Å]", "Si": "10 Ca at 3.04 to 3.76 Å [2 more Ca at 3.94 Å]", "N": "6 Ca (2 at 2.34 and 4 at 2.35 Å) [NCa₆ octahedron]", "H": "6 Ca (2 at 2.52 and 4 at 2.53 Å) [HCa₆ octahedron]"}, "lowest_mixture_of_other_formulas": [{"formula": "Ca2Si", "space_group": "Pnma", "share_of_atoms": 0.6, "formation_energy_eV_per_atom": -0.544, "structure_is_from": "the Materials Project"}, {"formula": "Ca2NH", "space_group": "R-3m", "share_of_atoms": 0.4, "formation_energy_eV_per_atom": -0.949, "structure_is_by_analogy": true}], "energy_above_that_mixture_meV_per_atom": -24}, "notes_on_the_results": {"notes": ["The Ca₂NH in the mixture lies 4 meV per atom below a measured form, which is in space group Fd-3m (COD 4030718).", "The relaxed crystal is itself among the listed phases, one built by analogy with a form of Ca₆Ge₂NH.", "No moments survive from a start with parallel spins.", "The band gap is direct, at Γ.", "At its size, the gap in r²SCAN is typically 20 to 40% too narrow, by our tests, and can be under half the real one."]}, "run_times": {"relaxation_and_ground_state": ["The learned potential PET-MAD, first guess at the structure, which DFT may not use (20 atoms): 11 s on 4 vCPUs (AMD EPYC).", "r²SCAN single point (20 atoms, 24 k-points, spin-polarised): 39 s on 4 vCPUs (Intel Xeon).", "r²SCAN relaxation, 3 runs (20 atoms): from 5 s (24 k-points, 4 steps) to 8 s (96 k-points, 2 steps) on 16 vCPUs (AMD EPYC), summing to 19 s.", "r²SCAN single point with band energies (20 atoms, 24 k-points, bands at 64 k-points): 9 s on 16 vCPUs (AMD EPYC).", "r²SCAN single point with band energies (20 atoms, 24 k-points, bands at 5 k-points): 19 s on 4 vCPUs (Intel Xeon).", "Together these used 12 vCPU-minutes."]}}